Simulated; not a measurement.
{"material": "ScIn₃ on diamond(001)", "family": "contacts to diamond", "design": {"semiconductor": "diamond", "face": "(001)", "contact": "ScIn3", "termination": null}, "name": "ScIn₃ on diamond(001)", "semiconductor": "diamond", "semiconductor_face": "(001)", "contact": "ScIn3", "contact_structure": "relaxed from COD 1539387", "contact_space_group": "Pm-3m", "spin": "none, so any magnetic order is left out", "terminating_element": null, "segregated_element": null, "method": "Periodic cells of alternating semiconductor and contact, each with two interfaces and its own orientation of the contact, which takes the strain. The learned potential PET-MAD chose each cell's endings and arrangement. Our DFT code then relaxed all but the semiconductor's middle in r²SCAN (PAW, 480 eV). A barrier joins r²SCAN's Fermi level to the bulk's HSE06 band edges through the electrostatic potential in that middle, with spin–orbit coupling in the valence edge. It and the interface energy are means of the cell's two interfaces. The interface energy is against the bulk semiconductor and the strained contact, whose strain energy is the learned potential's, at the chemical potentials given, and against the pure element for any added atoms. A relaxation has settled once its forces are under 0.12 eV/Å and the next step promises under 0.03 eV, or once they are under 0.35 eV/Å and two steps have gained under 0.03 eV.", "check_against_measurements": {"summary": "This method failed its comparison with measurements on such contacts. Against published hole barriers of 38 contacts on bare or terminated diamond, it was 0.62 eV off (root mean square), and 0.31 eV too high on average. The difference between two contacts or terminations was 0.66 eV off, which ties with the 0.67 eV of predicting none. Compounds and interface energies are unchecked. That comparison came before terminated faces were made to keep their order, and a rerun of most of those cases was no better. The calculated gap is 5.30 eV, against a measured 5.47 (as quoted by Baumann and Nemanich, Journal of Applied Physics 83, 2072, 1998). So these values are this method's, and aren't known to be a real contact's.", "properties": {}}, "notes": ["with one cell, the barrier is that of the arrangement found, and another search could give a different one", "every interface is clean and at 0 K; the search lets the outer 3 to 4 Å of each crystal mix, which for a reactive metal can take up most or all of the contact, as that may be only 11 Å thick", "the search is short and can miss the lowest arrangement, and the barriers have no image lowering or band bending", "the k-mesh is shifted to leave out the zone's centre, so states at a band's very edge aren't sampled; a negative barrier means that the Fermi level lies in the band, and its size is rough", "VASP supplied the band edges' small steps from the k-mesh to the true extrema, and the spin–orbit shift"], "electron_barrier_eV": 4.07, "hole_barrier_eV": 1.22, "hse06_band_gap_eV": 5.3, "interface_energy_J_per_m2": 3.75, "values_are": "means over the cells", "cells_without_a_result": 0, "barrier_standard_error_eV": 0.14, "barrier_standard_error_is": "from the 0.14 eV by which such a contact's cells usually scatter", "chemical_potentials_against_the_elements_eV": {"C": 0.0, "Sc": -0.81, "In": -0.27}, "cells": [{"contact_face": "(110)", "contact_strains_percent": [3.0, -2.8], "area_angstrom2": 57.1, "formula": "C160In26Sc14", "electron_barrier_eV": 4.07, "hole_barrier_eV": 1.22, "interface_energy_J_per_m2": 3.75, "k_mesh": [4, 4, 1], "largest_force_eV_per_angstrom": 0.229, "relaxation_settled": true, "thickest_mixed_layer_angstrom": 0.0, "contact_atoms": 40, "contact_atoms_over_3.6_angstrom_from_the_semiconductors": 28, "structure_from_the_learned_potential": {"lattice_angstrom": [[-7.553, 0.0, 0.0], [-2.518, -7.553, 0.0], [0.611, -0.928, 32.014]], "species": ["In", "In", "Sc", "Sc", "In", "In", "In", "In", "Sc", "In", "In", "Sc", "Sc", "Sc", "C", "C", "C", "C", "C", "C", "C", "C", "C", "C", "C", "C", "C", "C", "C", "C", "C", "C", "C", "C", "C", "C", "C", "C", "C", "C", "C", "C", "C", "C", "C", "C", "C", "C", "C", "C", "C", "C", "C", "C", "C", "C", "C", "C", "C", "C", "C", "C", "C", "C", "C", "C", "C", "C", "C", "C", "C", "C", "C", "C", "C", "C", "C", "C", "C", "C", "C", "C", "C", "C", "C", "C", "C", "C", "C", "C", "C", "C", "C", "C", "C", "C", "C", "C", "C", "C", "C", "C", "C", "C", "C", "C", "C", "C", "C", "C", "C", "C", "C", "C", "C", "C", "C", "C", "C", "C", "C", "C", "C", "C", "C", "C", "C", "C", "C", "C", "C", "C", "C", "C", "C", "C", "C", "C", "C", "C", "C", "C", "C", "C", "C", "C", "C", "C", "C", "C", "C", "C", "C", "C", "C", "C", "C", "C", "C", "C", "C", "C", "C", "C", "C", "C", "C", "C", "C", "C", "C", "C", "C", "C", "Sc", "Sc", "Sc", "Sc", "In", "In", "In", "In", "In", "In", "Sc", "Sc", "In", "In", "In", "In", "In", "In", "Sc", "Sc", "In", "In", "In", "In", "In", "In"], "cartesian_positions_angstrom": [[-4.418, -3.08, -13.238], [-9.315, -6.856, -13.138], [-1.774, -1.227, -13.333], [-6.866, -4.929, -13.299], [-2.069, -3.937, -11.749], [-4.324, -6.104, -11.788], [-6.86, -2.081, -11.581], [-4.207, -0.301, -11.614], [-4.716, -3.779, -10.002], [-7.491, -5.023, -10.245], [-1.643, -1.643, -9.752], [-2.478, -6.183, -9.286], [-5.126, -1.242, -9.019], [-5.439, -6.497, -8.881], [-8.836, -7.513, -8.013], [-3.795, -7.491, -8.007], [-3.802, -4.609, -7.969], [-3.8, -2.94, -7.95], [-8.811, -4.558, -7.956], [-6.273, -2.97, -7.94], [-1.265, -2.968, -7.931], [-6.298, -4.55, -7.938], [-2.524, -7.549, -7.192], [-7.628, -7.513, -7.168], [-2.525, -4.942, -7.146], [-2.534, -2.626, -7.135], [-7.548, -2.612, -7.144], [-2.409, -0.029, -7.099], [-5.037, -4.937, -7.103], [-7.575, -4.907, -7.135], [-5.033, -2.616, -7.089], [-7.547, -6.256, -6.303], [-5.026, -1.259, -6.287], [-2.529, -1.291, -6.285], [-7.55, -1.296, -6.292], [-5.039, -6.285, -6.264], [-2.527, -6.259, -6.268], [-2.52, -3.775, -6.145], [-7.553, -3.766, -6.13], [-5.031, -3.781, -6.113], [-6.297, -6.289, -5.376], [-6.298, -1.268, -5.376], [-3.777, -1.264, -5.375], [-1.255, -1.287, -5.369], [-8.814, -6.279, -5.372], [-3.764, -6.278, -5.353], [-6.298, -3.78, -5.278], [-1.264, -3.779, -5.29], [-3.768, -3.784, -5.283], [-6.292, -7.556, -4.475], [-3.768, -7.56, -4.474], [-6.298, -0.002, -4.474], [-3.776, -2.512, -4.447], [-6.298, -5.046, -4.442], [-6.296, -2.514, -4.441], [-8.814, -5.038, -4.446], [-3.774, -5.04, -4.43], [-1.259, -2.521, -4.44], [-2.518, -5.036, -3.561], [-2.518, -2.518, -3.561], [-7.553, -5.036, -3.561], [-7.553, -2.518, -3.561], [-7.553, 0.0, -3.561], [-5.036, -5.036, -3.561], [-5.036, -2.518, -3.561], [-5.036, 0.0, -3.561], [-2.518, 0.0, -3.561], [-2.518, -3.777, -2.67], [-2.518, -1.259, -2.67], [-7.553, -3.777, -2.67], [-7.553, -1.259, -2.67], [-2.518, -6.294, -2.67], [-5.036, -3.777, -2.67], [-5.036, -1.259, -2.67], [-7.553, -6.294, -2.67], [-5.036, -6.294, -2.67], [-8.812, -6.294, -1.78], [-1.259, -3.777, -1.78], [-6.294, -6.294, -1.78], [-6.294, -3.777, -1.78], [-6.294, -1.259, -1.78], [-3.777, -6.294, -1.78], [-3.777, -3.777, -1.78], [-3.777, -1.259, -1.78], [-1.259, -1.259, -1.78], [-8.812, -5.036, -0.89], [-1.259, -2.518, -0.89], [-6.294, -5.036, -0.89], [-6.294, -2.518, -0.89], [-6.294, 0.0, -0.89], [-3.777, -5.036, -0.89], [-3.777, -2.518, -0.89], [-3.777, 0.0, -0.89], [-1.259, 0.0, -0.89], [-7.553, -7.553, 0.0], [-7.553, -5.036, 0.0], [-5.036, -7.553, 0.0], [-5.036, -5.036, 0.0], [-5.036, -2.518, 0.0], [-2.518, -7.553, 0.0], [-2.518, -5.036, 0.0], [-2.518, -2.518, 0.0], [-7.553, -2.518, 0.0], [-7.553, -6.294, 0.89], [-7.553, -3.777, 0.89], [-5.036, -6.294, 0.89], [-5.036, -3.777, 0.89], [-5.036, -1.259, 0.89], [-2.518, -6.294, 0.89], [-2.518, -3.777, 0.89], [-2.518, -1.259, 0.89], [-7.553, -1.259, 0.89], [-3.777, -1.259, 1.78], [-6.294, -6.294, 1.78], [-1.259, -1.259, 1.78], [-3.777, -6.294, 1.78], [-3.777, -3.777, 1.78], [-6.294, -1.259, 1.78], [-8.812, -6.294, 1.78], [-8.812, -3.777, 1.78], [-6.294, -3.777, 1.78], [-6.294, -7.553, 2.67], [-6.294, -5.036, 2.67], [-3.777, -7.553, 2.67], [-3.777, -5.036, 2.67], [-3.777, -2.518, 2.67], [-8.812, -7.553, 2.67], [-8.812, -5.036, 2.67], [-1.259, -2.518, 2.67], [-6.294, -2.518, 2.67], [-2.518, -2.518, 3.561], [-2.518, 0.0, 3.561], [-7.553, -2.518, 3.561], [-2.518, -7.553, 3.561], [-2.518, -5.036, 3.561], [-5.036, -2.518, 3.561], [-7.553, -7.553, 3.561], [-7.553, -5.036, 3.561], [-5.036, -5.036, 3.561], [-5.039, -3.776, 4.396], [-2.516, -3.783, 4.4], [-7.548, -3.774, 4.398], [-2.518, -1.267, 4.471], [-7.544, -1.266, 4.472], [-5.053, -1.27, 4.475], [-7.555, -6.282, 4.476], [-5.041, -6.286, 4.48], [-2.518, -6.281, 4.483], [-3.778, -3.779, 5.227], [-1.253, -3.759, 5.236], [-6.291, -3.775, 5.242], [-6.292, -6.269, 5.391], [-1.256, -1.276, 5.387], [-3.785, -1.26, 5.38], [-6.302, -1.294, 5.404], [-8.815, -6.269, 5.393], [-3.788, -6.275, 5.413], [-3.783, -2.607, 6.193], [-3.772, -4.936, 6.227], [-1.251, -2.611, 6.233], [-8.814, -4.92, 6.227], [-6.295, -4.936, 6.224], [-6.371, -7.524, 6.235], [-6.293, -2.62, 6.247], [-1.181, -0.018, 6.27], [-6.293, -0.02, 6.346], [-2.531, -2.924, 7.018], [-5.028, -4.586, 7.021], [-5.006, -2.978, 7.05], [-7.545, -4.585, 7.051], [-2.54, -4.559, 7.066], [-7.556, -2.985, 7.06], [-4.949, -0.043, 7.186], [-0.058, -0.004, 7.196], [-2.691, -0.573, 7.972], [-9.0, -6.064, 8.299], [-6.052, -1.499, 8.368], [-3.725, -3.776, 8.909], [-6.239, -5.462, 9.077], [-0.996, -2.569, 9.341], [-3.687, -6.84, 10.574], [-3.776, -1.187, 10.738], [-6.139, -3.144, 10.966], [-8.823, -4.956, 11.01], [-6.257, -5.967, 12.43], [-1.193, -2.079, 12.448], [-6.258, -0.249, 12.2], [-3.719, -4.003, 12.407], [-8.763, -4.977, 14.038], [-3.757, -1.191, 13.946], [-6.246, -3.074, 14.019], [-3.705, -6.833, 13.887], [-3.73, -4.01, 15.602], [-6.237, -0.244, 15.537], [-6.223, -5.901, 15.581], [-1.231, -2.116, 15.561], [-6.242, -3.028, 17.202], [-3.692, -6.859, 17.134], [-3.737, -1.167, 17.198], [-8.776, -4.985, 17.191]]}, "structure_relaxed_in_r2scan": {"lattice_angstrom": [[-7.553, 0.0, 0.0], [-2.518, -7.553, 0.0], [0.613, -0.834, 32.029]], "species": ["In", "In", "Sc", "Sc", "In", "In", "In", "In", "Sc", "In", "In", "Sc", "Sc", "Sc", "C", "C", "C", "C", "C", "C", "C", "C", "C", "C", "C", "C", "C", "C", "C", "C", "C", "C", "C", "C", "C", "C", "C", "C", "C", "C", "C", "C", "C", "C", "C", "C", "C", "C", "C", "C", "C", "C", "C", "C", "C", "C", "C", "C", "C", "C", "C", "C", "C", "C", "C", "C", "C", "C", "C", "C", "C", "C", "C", "C", "C", "C", "C", "C", "C", "C", "C", "C", "C", "C", "C", "C", "C", "C", "C", "C", "C", "C", "C", "C", "C", "C", "C", "C", "C", "C", "C", "C", "C", "C", "C", "C", "C", "C", "C", "C", "C", "C", "C", "C", "C", "C", "C", "C", "C", "C", "C", "C", "C", "C", "C", "C", "C", "C", "C", "C", "C", "C", "C", "C", "C", "C", "C", "C", "C", "C", "C", "C", "C", "C", "C", "C", "C", "C", "C", "C", "C", "C", "C", "C", "C", "C", "C", "C", "C", "C", "C", "C", "C", "C", "C", "C", "C", "C", "C", "C", "C", "C", "C", "C", "Sc", "Sc", "Sc", "Sc", "In", "In", "In", "In", "In", "In", "Sc", "Sc", "In", "In", "In", "In", "In", "In", "Sc", "Sc", "In", "In", "In", "In", "In", "In"], "cartesian_positions_angstrom": [[-4.394, -3.154, -13.279], [-9.338, -6.938, -13.19], [-1.794, -1.249, -13.361], [-6.876, -5.013, -13.312], [-2.007, -3.994, -11.78], [-4.32, -6.155, -11.782], [-6.816, -2.169, -11.614], [-4.2, -0.326, -11.593], [-4.536, -3.77, -10.084], [-7.457, -4.896, -10.168], [-1.474, -1.651, -9.74], [-2.474, -6.163, -9.25], [-5.19, -1.306, -9.036], [-5.496, -6.534, -8.889], [-8.83, -7.536, -8.008], [-3.796, -7.498, -8.037], [-3.8, -4.6, -7.974], [-3.79, -2.944, -7.961], [-8.786, -4.591, -7.964], [-6.275, -2.97, -7.941], [-1.258, -2.975, -7.944], [-6.298, -4.567, -7.932], [-2.536, -7.541, -7.186], [-7.619, -7.527, -7.16], [-2.52, -4.937, -7.135], [-2.519, -2.618, -7.137], [-7.548, -2.616, -7.14], [-2.428, -0.018, -7.105], [-5.029, -4.935, -7.108], [-7.558, -4.936, -7.119], [-5.025, -2.629, -7.084], [-7.554, -6.27, -6.296], [-5.015, -1.271, -6.292], [-2.514, -1.286, -6.295], [-7.544, -1.299, -6.3], [-5.044, -6.282, -6.271], [-2.539, -6.262, -6.277], [-2.524, -3.773, -6.143], [-7.552, -3.775, -6.135], [-5.037, -3.783, -6.113], [-6.299, -6.283, -5.374], [-6.293, -1.264, -5.382], [-3.772, -1.264, -5.379], [-1.251, -1.28, -5.376], [-8.823, -6.278, -5.374], [-3.778, -6.276, -5.363], [-6.299, -3.779, -5.278], [-1.26, -3.776, -5.292], [-3.776, -3.785, -5.28], [-6.294, -7.551, -4.477], [-3.775, -7.554, -4.478], [-6.296, 0.001, -4.479], [-3.775, -2.51, -4.445], [-6.296, -5.044, -4.438], [-6.294, -2.511, -4.442], [-8.814, -5.039, -4.443], [-3.776, -5.044, -4.431], [-1.257, -2.514, -4.442], [-2.518, -5.036, -3.561], [-2.518, -2.518, -3.561], [-7.553, -5.036, -3.561], [-7.553, -2.518, -3.561], [-7.553, 0.0, -3.561], [-5.036, -5.036, -3.561], [-5.036, -2.518, -3.561], [-5.036, 0.0, -3.561], [-2.518, 0.0, -3.561], [-2.518, -3.777, -2.67], [-2.518, -1.259, -2.67], [-7.553, -3.777, -2.67], [-7.553, -1.259, -2.67], [-2.518, -6.294, -2.67], [-5.036, -3.777, -2.67], [-5.036, -1.259, -2.67], [-7.553, -6.294, -2.67], [-5.036, -6.294, -2.67], [-8.812, -6.294, -1.78], [-1.259, -3.777, -1.78], [-6.294, -6.294, -1.78], [-6.294, -3.777, -1.78], [-6.294, -1.259, -1.78], [-3.777, -6.294, -1.78], [-3.777, -3.777, -1.78], [-3.777, -1.259, -1.78], [-1.259, -1.259, -1.78], [-8.812, -5.036, -0.89], [-1.259, -2.518, -0.89], [-6.294, -5.036, -0.89], [-6.294, -2.518, -0.89], [-6.294, 0.0, -0.89], [-3.777, -5.036, -0.89], [-3.777, -2.518, -0.89], [-3.777, 0.0, -0.89], [-1.259, 0.0, -0.89], [-7.553, -7.553, 0.0], [-7.553, -5.036, 0.0], [-5.036, -7.553, 0.0], [-5.036, -5.036, 0.0], [-5.036, -2.518, 0.0], [-2.518, -7.553, 0.0], [-2.518, -5.036, 0.0], [-2.518, -2.518, 0.0], [-7.553, -2.518, 0.0], [-7.553, -6.294, 0.89], [-7.553, -3.777, 0.89], [-5.036, -6.294, 0.89], [-5.036, -3.777, 0.89], [-5.036, -1.259, 0.89], [-2.518, -6.294, 0.89], [-2.518, -3.777, 0.89], [-2.518, -1.259, 0.89], [-7.553, -1.259, 0.89], [-3.777, -1.259, 1.78], [-6.294, -6.294, 1.78], [-1.259, -1.259, 1.78], [-3.777, -6.294, 1.78], [-3.777, -3.777, 1.78], [-6.294, -1.259, 1.78], [-8.812, -6.294, 1.78], [-8.812, -3.777, 1.78], [-6.294, -3.777, 1.78], [-6.294, -7.553, 2.67], [-6.294, -5.036, 2.67], [-3.777, -7.553, 2.67], [-3.777, -5.036, 2.67], [-3.777, -2.518, 2.67], [-8.812, -7.553, 2.67], [-8.812, -5.036, 2.67], [-1.259, -2.518, 2.67], [-6.294, -2.518, 2.67], [-2.518, -2.518, 3.561], [-2.518, 0.0, 3.561], [-7.553, -2.518, 3.561], [-2.518, -7.553, 3.561], [-2.518, -5.036, 3.561], [-5.036, -2.518, 3.561], [-7.553, -7.553, 3.561], [-7.553, -5.036, 3.561], [-5.036, -5.036, 3.561], [-5.036, -3.775, 4.396], [-2.518, -3.779, 4.398], [-7.554, -3.776, 4.4], [-2.512, -1.266, 4.478], [-7.547, -1.269, 4.479], [-5.032, -1.27, 4.476], [-7.552, -6.282, 4.479], [-5.041, -6.286, 4.48], [-2.518, -6.286, 4.483], [-3.778, -3.779, 5.239], [-1.259, -3.769, 5.246], [-6.297, -3.782, 5.243], [-6.294, -6.285, 5.396], [-1.253, -1.272, 5.394], [-3.772, -1.273, 5.386], [-6.286, -1.282, 5.399], [-8.812, -6.272, 5.397], [-3.786, -6.282, 5.401], [-3.778, -2.603, 6.206], [-3.78, -4.95, 6.222], [-1.251, -2.604, 6.227], [-8.814, -4.928, 6.227], [-6.295, -4.949, 6.215], [-6.353, -7.55, 6.241], [-6.293, -2.624, 6.229], [-1.182, -0.005, 6.253], [-6.283, -0.003, 6.329], [-2.52, -2.906, 7.028], [-5.039, -4.618, 7.025], [-5.01, -2.986, 7.048], [-7.539, -4.595, 7.058], [-2.545, -4.566, 7.057], [-7.565, -2.976, 7.071], [-4.942, -0.047, 7.212], [-0.065, 0.015, 7.206], [-2.568, -0.318, 8.038], [-9.033, -6.063, 8.294], [-6.065, -1.512, 8.332], [-3.76, -3.79, 8.869], [-6.338, -5.334, 9.076], [-1.038, -2.557, 9.232], [-3.733, -6.702, 10.6], [-3.786, -1.155, 10.698], [-6.189, -3.046, 10.934], [-8.841, -4.871, 10.967], [-6.277, -5.9, 12.37], [-1.228, -1.986, 12.363], [-6.275, -0.171, 12.17], [-3.747, -3.951, 12.392], [-8.789, -4.912, 14.003], [-3.773, -1.124, 13.915], [-6.259, -3.012, 13.983], [-3.724, -6.785, 13.898], [-3.747, -3.952, 15.58], [-6.26, -0.194, 15.513], [-6.248, -5.852, 15.544], [-1.241, -2.072, 15.527], [-6.244, -2.995, 17.174], [-3.71, -6.793, 17.118], [-3.746, -1.121, 17.156], [-8.777, -4.93, 17.154]]}}], "notes_on_the_results": {"notes": ["the chemical potentials given are in the middle of the range that the two crystals allow; the search could add or remove atoms at those, as if from a reservoir, and the interface energy includes what that gained; had the two crystals been their only source, with pure elements left over, the same cells would give about 4.4 J/m², or less if those elements reacted in turn"]}, "run_times": ["structure search with the learned potential PET-MAD (200 atoms): 1,373 s on 16 vCPUs (AMD EPYC).", "r²SCAN relaxation in our DFT code (200 atoms): 294 s on 16 vCPUs (AMD EPYC).", "r²SCAN single point in our DFT code (200 atoms): 255 s on 16 vCPUs (AMD EPYC)."]}